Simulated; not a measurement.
{"formula": "C3H2F3N", "space_group": "P2_12_12_1", "property": "refractive index and optical absorption", "method": {"name": "r²SCAN+rVV10 by independent particles, moved to HSE06's gap, without excitons, local fields, phonons or spin–orbit coupling", "program": "dft", "known_error": "In our tests on three crystals of molecules or rare-gas atoms the refractive index was 6 to 9% too high, partly because their relaxed cells are denser than the measured ones."}, "notes": ["Local fields, which are strong in a molecule or a molecular ion, would lower the index most along its bonds, and can halve the birefringence.", "The onsets rest on HSE06's gap, which is too narrow in such crystals, and leave out excitons, which lower a real edge and so take back much of that error, or reverse it. In our two tests, that gap lay 0.3 and 0.4 eV above the measured edge of absorption.", "The remaining notes are on the crystal's structure and ground state.", "In a crystal of molecules, the gap in r²SCAN+rVV10 was typically 35 to 45% narrower than by G₀W₀ in our tests."], "values": {"refractive_index_at_long_wavelengths": 1.48, "electronic_permittivity": 2.2, "refractive_index_at_589_nm": 1.49, "refractive_index_at_589_nm_by_polarisation": {"along a": 1.44, "along b": 1.45, "along c": 1.59}, "birefringence_at_long_wavelengths": 0.141, "birefringence_at_589_nm": 0.148, "abbe_number": 65, "onset_of_direct_absorption_at_1_per_μm_eV": 8.11, "onset_above_band_gap_eV": 0.05, "onset_of_direct_absorption_at_10_per_μm_eV": 8.16, "direct_absorption_at_589_nm_per_μm": 0, "efficiency_of_an_ideal_solar_cell_0.5_μm_thick_by_direct_absorption_percent": 0.0}, "structure": {"cell": {"a": 5.443, "b": 8.324, "c": 9.097}, "sites": [["C", "4a", 0.1385, 0.2112, 0.2404], ["C", "4a", 0.1948, 0.6551, 0.6866], ["C", "4a", 0.2265, 0.8883, 0.9959], ["H", "4a", 0.0482, 0.7583, 0.252], ["H", "4a", 0.1453, 0.1125, 0.1609], ["N", "4a", 0.214, 0.1561, 0.3798], ["F", "4a", 0.0396, 0.2035, 0.8255], ["F", "4a", 0.1976, 0.5272, 0.7762], ["F", "4a", 0.2301, 0.3933, 0.0535]], "relaxed_in": "r²SCAN+rVV10", "starting_structure": "a measured one from the Crystallography Open Database"}, "ground_state": {"method": "r²SCAN+rVV10", "program": "dft", "energy_above_hull_meV_per_atom": 383, "magnetic_order": "none"}, "notes_on_the_results": {"notes": ["Every transition is moved up by 1.29 eV, which makes the least direct gap 8.06 eV, as in HSE06. That is also its band gap.", "The transition across r²SCAN+rVV10's least direct gap, at Γ, is forbidden or nearly so: its Kane energy 2|p|²/m is under 0.01 eV. The first transition at that point whose mean Kane energy is 1 eV or more lies 0.16 eV higher. But absorption is strong just above that gap, so the transition across the least direct gap doesn't describe the edge.", "The polarisations' onsets lie close together: their spread, from where one reaches 1 per μm to where all do, is 0.05 eV.", "Up to 15 eV, the mean ε₂, smoothed by 0.1 eV, has peaks of 5.3 at 9.4 eV, 1.1 at 11.4 eV and 1.8 at 14.3 eV.", "The remaining notes are on the crystal's structure and ground state.", "Its volume ends 9% smaller than in the measured structure from which it began. The calculation leaves out thermal and zero-point expansion."]}, "run_times": {"this_property": ["HSE06 single point with band energies (36 atoms, 18 k-points, bands at 7 k-points): 27 s on 16 vCPUs (Intel Xeon).", "r²SCAN+rVV10 single point with independent-particle optics (36 atoms, 54 k-points, 187 bands, k·p interpolation between the k-points): 34 s on 16 vCPUs (AMD EPYC).", "r²SCAN+rVV10 single point with independent-particle optics (36 atoms, 54 k-points, 1 k-point for the optics, 73 empty bands): 24 s on 16 vCPUs (AMD EPYC).", "Together these used 23 vCPU-minutes."]}}